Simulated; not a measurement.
{"formula": "CaZrO3", "space_group": "R-3c", "property": "surface energy and band edges", "of": {"face": "(1 0 -1 4)", "termination": "O, with CaZrO at 1.15 Å beneath it as cut"}, "method": {"name": "r²SCAN on a slab, with HSE06 for the band edges that are marked so", "program": "dft", "known_error": "In our tests on ten faces, ionisation energies were on average 0.4 eV off in HSE06 and 0.8 in r²SCAN, and up to 1.1 and 1.7 too low (MgO), and seven faces' affinities 0.3 and 0.4 eV off on average, and up to 0.9 and 1.2; the surface energy is untested."}, "notes": ["The band edges are the crystal's own, and leave out the face's states in the gap.", "The cut breaks 17.4 Ca–O (2.91 Å) and 8.7 Zr–O (2.09 Å) bonds per nm², for the two new faces together.", "The slab is bare and stoichiometric. A learned potential (PET-OMat) chose its cut and starting positions, from which r²SCAN relaxed it, with its middle held. A reconstruction may have been missed.", "The remaining notes are on the crystal's structure and ground state.", "The gap in r²SCAN is typically 20 to 30% too narrow, by our tests."], "caution": "Some of these results are doubtful; see the notes after them.", "structure": {"cell": {"a": 5.706, "c": 13.996}, "sites": [["Ca", "6a", 0, 0, 0.25], ["Zr", "6b", 0, 0, 0], ["O", "18e", 0.4031, 0, 0.25]], "relaxed_in": "r²SCAN", "starting_structure": "a calculated one from the Open Quantum Materials Database", "slab": {"atoms": 60, "thickness_A": 17.1, "surface_cell": {"a": 5.71, "b": 8.07, "gamma": 90.0}}}, "values": {"surface_energy_J_per_m2": 1.27, "ionisation_energy_eV": 6.44, "electron_affinity_eV": 1.97, "ionisation_energy_hse06_eV": 7.14, "electron_affinity_hse06_eV": 1.63, "gap_at_face_eV": 4.31, "filled_surface_states_above_valence_top_eV": 0.15, "tensile_surface_stress_averaged_over_directions_N_per_m": 0.5, "outer_atoms_move_out_from_slab_middle_A": {"O": -0.29}}, "ground_state": {"method": "r²SCAN", "program": "dft", "energy_above_hull_meV_per_atom": 35, "magnetic_order": "none"}, "notes_on_the_results": {"notes": ["Relaxed in a learned potential, the crystal itself gains a little by distorting, which may have lowered this surface energy by up to 0.12 J/m².", "The remaining notes are on the crystal's structure and ground state.", "The crystal lies 35 meV per atom above another structure of this formula, a measured one (COD 1532747) in space group Pnma."]}, "run_times": {"this_property": ["The learned potential PET-OMat, first guess at the structure, which DFT may not use (10 atoms): 15 s on 4 vCPUs (Intel Xeon).", "The learned potential PET-OMat, screening and relaxations of candidate slabs, 3 runs (at most 128 atoms): from 47 s (1 face) to 10 min (14 faces) on 16 vCPUs (AMD EPYC), summing to 13 min.", "r²SCAN single point, 10 runs (cell with vacuum): from 18 s (40 atoms, 12 k-points) to 94 s (100 atoms, 12 k-points) on 16 vCPUs (Intel Xeon), summing to 7.5 min.", "r²SCAN single point, 7 runs: from 7 s (10 atoms, 96 k-points) to 50 s (30 atoms, 16 k-points, cell with vacuum) on 4 vCPUs (Intel Xeon), summing to 2.9 min.", "r²SCAN relaxation in a fixed cell, 8 runs (cell with vacuum): from 13 s (30 atoms, 9 k-points, 6 steps) to 2.4 min (100 atoms, 6 k-points, 9 steps) on 16 vCPUs (Intel Xeon), summing to 5.5 min.", "r²SCAN single point with band energies, 4 runs (cell with vacuum): from 74 s (60 atoms, 12 k-points, bands at 22 k-points) to 3.3 min (50 atoms, 16 k-points, bands at 28 k-points) on 16 vCPUs (Intel Xeon), summing to 7.6 min.", "r²SCAN single point with band energies, 2 runs (10 atoms, bands at 1 k-point): 6 s (4×4×4 k-mesh) and 7 s (50 k-points) on 4 vCPUs (Intel Xeon).", "HSE06 single point with band energies (10 atoms, 50 k-points, bands at 1 k-point): 8 s on 16 vCPUs (Intel Xeon).", "HSE06 single point, 3 runs (cell with vacuum): from 31 s (30 atoms, 9 k-points) to 4.3 min (60 atoms, 6 k-points) on 16 vCPUs (Intel Xeon), summing to 5.9 min.", "Together these used 11 vCPU-hours.", "These runs were for 4 cuts of its faces together."]}}